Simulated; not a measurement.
{"formula": "Ac2SeCl2", "space_group": "R-3m", "property": "band gap", "method": {"name": "HSE06, without phonons or spin–orbit coupling, but for the values that name the coupling", "program": "dft", "known_error": "In our tests HSE06 closed several narrow gaps, of up to 0.3 eV, and an optical one of 0.75 eV. A zero can also be false where the real crystal has a lower symmetry."}, "notes": ["The calculation keeps the crystal's symmetry, so it could miss a gap that needs orbitals or charges to order, or atoms to pair."], "structure": {"cell": {"a": 4.401, "c": 28.085}, "sites": [["Ac", "6c", 0, 0, 0.3945], ["Se", "3a", 0, 0, 0], ["Cl", "6c", 0, 0, 0.2122]], "relaxed_in": "r²SCAN+rVV10", "starting_structure": "a guess, made by putting other elements into a known structure and scaling its cell"}, "values": {"band_gap_eV": 0.0, "band_gap_with_spin_orbit_eV": 0.0}, "ground_state": {"method": "r²SCAN+rVV10", "program": "dft", "energy_above_hull_meV_per_atom": 120, "band_gap_eV": 0.0, "band_gap_with_spin_orbit_eV": 0.0, "magnetic_order": "none"}, "notes_on_the_results": {"notes": ["When HSE06 is made self-consistent with spin–orbit coupling, there is still no gap.", "The remaining notes are on the crystal's structure and ground state.", "The crystal's relaxation began in space group C2/m with 5 atoms in the primitive cell, and ended within 0.03 Å of the higher symmetry of space group R-3m."]}, "run_times": {"this_property": ["HSE06 single point with band energies (5 atoms, 108 k-points, bands at 9 k-points): 49 s on 16 vCPUs (Intel Xeon).", "r²SCAN+SOC single point with band energies (5 atoms, 192 k-points, with a search for the band edges over many further k-points): 1.8 min on 16 vCPUs (AMD EPYC).", "HSE06+SOC single point with band energies (5 atoms, 108 k-points, bands at 5 k-points): 2.2 h on 32 vCPUs (Intel Xeon).", "r²SCAN single point, 2 runs (5 atoms): 13 s (64 k-points) and 63 s (605 k-points) on 4 vCPUs (Intel Xeon).", "r²SCAN single point with band energies (5 atoms, 288 k-points, bands at 396 k-points): 25 s on 16 vCPUs (Intel Xeon).", "Together these used 71 vCPU-hours."]}}